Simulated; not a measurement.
{"formula": "La2CuFeO6", "space_group": "C2/m", "property": "magnetic ground state among collinear orders", "method": {"name": "r²SCAN+U (U = 3 eV on Cu and 2.5 eV on Fe)", "program": "dft", "known_error": "On oxides and halides with a U in our tests, it told rightly whether a magnet has a net moment or is an antiferromagnet in 158 of 184, missed measured ordered moments by 0.3 μB on average, and gave an order to 10 of 11 that really have none. Its competing phases and elements may have used any of our builds. Put on one zero, their energies agreed within 0.13 meV per atom in nine of ten, but about one magnetic run in fifty ended in another state."}, "notes": ["The moments are spins alone, and a site's is that within a sphere whose radius is about 0.4 of its atom's shortest bond.", "A label such as O1 counts that element's sites, in the structure's order.", "In our tests on ten oxides and oxychlorides of divalent Cu, the gap in r²SCAN with a U missed measured ones by 0.4 eV on average, and was from 1.0 too narrow to 0.4 too wide.", "Where Cu is beyond divalent, the gap and the moments can be false: r²SCAN with a U gave both to LaCuO₃, whose films are paramagnetic metals (Wang et al., arXiv:2504.07369, 2025)."], "caution": "Some of these results are doubtful; see the notes after them.", "values": {"magnetic_order": "ferrimagnetic", "kind_of_order_is_decided_in_this_method": true, "net_moment_μB_per_formula_unit": 3.0, "magnetisation_T": 0.3, "site_moments_μB": {"Cu": -0.87, "Fe": 3.75, "O1": -0.04, "O2": -0.04}, "list_of_orders": [{"order": "the ground state's order (spins opposed in all of the Cu–Fe pairs at 3.87 Å, all at 3.93 Å and none of the Cu–Cu pairs at 5.45 Å)", "energy_meV_per_magnetic_atom": -114}, {"order": "spins opposed in all of the Cu–Fe pairs at 3.87 Å, half at 3.93 Å and half of the Cu–Cu pairs at 5.45 Å (0.6 μB on Cu)", "energy_meV_per_magnetic_atom": -71}, {"order": "spins opposed in all of the Cu–Fe pairs at 3.87 Å, none at 3.93 Å and all of the Cu–Cu pairs at 5.45 Å (0.6 μB on Cu)", "energy_meV_per_magnetic_atom": -67}, {"order": "parallel spins (0.6 μB on Cu)", "energy_meV_per_magnetic_atom": 0}]}, "structure": {"cell": {"a": 9.544, "b": 5.478, "c": 5.558, "beta": 125.61}, "sites": [["La", "4i", 0.2504, 0, 0.7562], ["Cu", "2a", 0, 0, 0], ["Fe", "2d", 0, 0.5, 0.5], ["O", "4i", 0.2514, 0, 0.3244], ["O", "8j", 0.0397, 0.2511, 0.788]], "relaxed_in": "r²SCAN+U (U = 3 eV on Cu and 2.5 eV on Fe)", "starting_structure": "a calculated one from the Alexandria database"}, "ground_state": {"method": "r²SCAN+U", "program": "dft", "energy_above_hull_meV_per_atom": 0}, "notes_on_the_results": {"notes": ["By their coarse meshes of k-points, the list's energies can be several meV off.", "Spins are opposed in all of the Cu–Fe pairs at 3.88 Å and in all at 3.90 Å. The pairs that O bridges at over 140° are Cu–O–Fe at 3.88 Å (156°) and 3.90 Å (162°), all opposed.", "This is the lowest state found from ten collinear starts. The list's distances and energies, per Cu or Fe atom, are from rougher runs with fewer k-points, on the structure relaxed from parallel spins. With the two compared states relaxed and with the full k-points, this state lies 239 meV per Cu or Fe atom below parallel spins. The list leaves out further states, from −40 up. In the list, the states at −114 and 0 are metals.", "This order ends lower than in the list, after a relaxation that strains the crystal by up to 2.6% and shifts atoms by up to 0.09 Å.", "Parallel spins stay a metal, where this order has a gap. They may have missed a filling of the orbitals that would give them one too, so the difference between the two may not be a coupling of the spins."]}}